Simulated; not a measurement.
{"guest": "Co", "face": "Cu(110)", "about": "Co in place of Cu, from the face inwards. That bears on whether it gathers at the face of a growing film of Cu, or is buried in it.", "method": "Plane-wave PAW DFT in VASP 6.6.1, with its usual datasets at 450 eV. rev-vdW-DF2 made the structures, from the proposals of the learned potential PET-MAD. RPBE, BEEF-vdW and r²SCAN+rVV10 are single points on those, with all lengths scaled to each one's own lattice. The face is an ideal one, in a small cell with no other defect, and energies are electronic unless they say otherwise. The slab is Cu54, 10.1 Å thick with its lowest 18 atoms held, in a cell of 0.55 nm² by 23.7 Å. Its k-mesh is 3×3 for structures and 7×7 for energies, which are extrapolated from a Gaussian smearing of 0.2 eV, and have a dipole correction. The guest's runs have spin, starting with a moment on the guest or from another method's orbitals, and rev-vdW-DF2's nonlocal term has its form for spin. Against rev-vdW-DF2's, lengths are +2.0% in RPBE, +1.6% in BEEF-vdW, -1.0% in r²SCAN+rVV10. The guest is counted from ferromagnetic solid Co, and the atom that it replaces from solid Cu.", "search": "One Cu atom was replaced in each of 4 of its planes. At each site, PET-MAD relaxed 32 starts up to 1.5 Å off the site, and DFT the lowest one or two that stayed within 2.4 Å of it and left the other atoms on theirs. Any structure in which whole planes of the film had slid was set aside, even if lower, since these values are for the unfaulted film. The guest may be lower between the atoms, on top of the face, or where a neighbour has filled the site, none of which is sought here, and nor is any barrier.", "known_errors": ["Our check against measurements, mostly quoted ones, had only lone atoms in pure metals, with no halogen and only two on a lattice site. It added the interstitials' zero-point energies. For the deepest H's energy against the enthalpy of solution in the bulk, in 14 cases (H), rev-vdW-DF2 was off by a mean 0.11 eV (24% of their mean size), and by 21% in the changes between them, which met our mark. The first figure is 42% in RPBE, 52% in BEEF-vdW and 23% in r²SCAN+rVV10. For the face's state against the deepest, beside the enthalpy of segregation, in 15 cases (C, S, Si and H), rev-vdW-DF2 was off by a mean 0.29 eV (23% of their mean size), and by 56% in the changes between them, which missed our mark. The first figure is 25% in RPBE, 25% in BEEF-vdW and 30% in r²SCAN+rVV10. Those on a lattice site were off by 0.70 eV (50%) and 0.75 eV (79%), against measurements that we had marked beforehand as weak.", "In random samples, the differences between a case's states and tops moved by a mean 0.01 eV (1% of their mean size) and at most 0.10 eV, in 174 cases, with two more k-points each way in rev-vdW-DF2. Lone atoms' formation energies then moved by a mean 0.01 eV (1% of their mean size) and at most 0.14 eV, in 171 cases. The Bader charges' grid wasn't tested.", "Our DFT code, a second code with its own datasets, differed on the energies between states and tops by a mean 0.02 eV (1% of their mean size) and at most 0.14 eV, in 122 cases, and in r²SCAN+rVV10 by a mean 0.02 eV (1% of their mean size) and at most 0.15 eV, in 122 cases. It didn't repeat the formation energies.", "On lattice sites, a larger slab moved those differences in rev-vdW-DF2 by a mean 0.11 eV (13% of their mean size) and at most 0.53 eV, in 18 cases, and the formation energies by a mean 0.09 eV (5% of their mean size) and at most 0.59 eV, in 20 cases.", "Between the atoms, a larger slab moved those differences in rev-vdW-DF2 by a mean 0.08 eV (4% of their mean size) and at most 0.37 eV, in 9 cases, and the formation energies by a mean 0.05 eV (4% of their mean size) and at most 0.20 eV, in 9 cases.", "With three times the starts, on the same potential, 1 of 119 states and 1 of 15 tops were new or over 0.05 eV lower."], "sites": [{"site_under_the_outermost_atoms_Å": 0.0, "the_guest_lies": "in the site", "formation_energy_eV": {"rev-vdW-DF2": 1.2, "RPBE": 1.06, "BEEF-vdW": 1.09, "r²SCAN+rVV10": 0.82, "range": "0.38 eV, 36% of their mean size", "signs": "agree"}, "energy_over_that_at_3.7_Å_eV": {"rev-vdW-DF2": 0.6, "RPBE": 0.46, "BEEF-vdW": 0.49, "r²SCAN+rVV10": 0.28, "range": "0.32 eV, 70% of their mean size", "signs": "agree"}, "in_rev-vdW-DF2": {"move_off_the_site_Å": 0.07, "height_over_the_clean_face's_outermost_atoms_Å": -0.07, "nearest_neighbours_Å": {"Cu": [2.41, 2.46, 2.46, 2.46, 2.46, 2.53, 2.53]}, "bader_charge_e": 0.08, "largest_move_of_a_film_atom_Å": 0.02, "change_of_the_cell's_moment_μB": 1.7, "it_and_its_neighbours_Å": "Co 0.00 0.00 -0.07; Cu 0.00 0.00 -2.48; Cu 2.13 -0.60 -1.16; Cu -2.13 0.60 -1.16; Cu 1.28 1.80 -1.16; Cu -1.28 -1.80 -1.16; Cu 0.84 -2.39 0.01; Cu -0.84 2.39 0.01"}}, {"site_under_the_outermost_atoms_Å": 1.2, "the_guest_lies": "in the site", "formation_energy_eV": {"rev-vdW-DF2": 0.72, "RPBE": 0.7, "BEEF-vdW": 0.72, "r²SCAN+rVV10": 0.59, "range": "0.13 eV, 19% of their mean size", "signs": "agree"}, "energy_over_that_at_3.7_Å_eV": {"rev-vdW-DF2": 0.12, "RPBE": 0.1, "BEEF-vdW": 0.12, "r²SCAN+rVV10": 0.06, "range": "0.06 eV, of values near zero", "signs": "agree"}, "in_rev-vdW-DF2": {"move_off_the_site_Å": 0.08, "height_over_the_clean_face's_outermost_atoms_Å": -1.24, "nearest_neighbours_Å": {"Cu": [2.47, 2.47, 2.47, 2.47, 2.5, 2.53, 2.53, 2.53, 2.53, 2.54, 2.54]}, "bader_charge_e": 0.04, "largest_move_of_a_film_atom_Å": 0.08, "change_of_the_cell's_moment_μB": 1.2, "it_and_its_neighbours_Å": "Co 0.00 0.00 -1.24; Cu -2.05 0.61 -0.01; Cu 2.05 -0.61 -0.01; Cu 1.22 1.76 -0.01; Cu -1.22 -1.76 -0.01; Cu 0.00 0.00 -3.74; Cu -1.28 -1.79 -2.48; Cu 2.13 -0.59 -2.47; Cu 1.28 1.80 -2.48; Cu -2.13 0.59 -2.47; Cu -0.84 2.39 -1.19; Cu 0.84 -2.39 -1.19"}}, {"site_under_the_outermost_atoms_Å": 2.5, "the_guest_lies": "in the site", "formation_energy_eV": {"rev-vdW-DF2": 0.69, "RPBE": 0.65, "BEEF-vdW": 0.67, "r²SCAN+rVV10": 0.53, "range": "0.16 eV, 25% of their mean size", "signs": "agree"}, "energy_over_that_at_3.7_Å_eV": {"rev-vdW-DF2": 0.09, "RPBE": 0.05, "BEEF-vdW": 0.07, "r²SCAN+rVV10": 0.0, "range": "0.09 eV, of values near zero", "signs": "too near zero to tell"}, "in_rev-vdW-DF2": {"move_off_the_site_Å": 0.01, "height_over_the_clean_face's_outermost_atoms_Å": -2.46, "nearest_neighbours_Å": {"Cu": [2.44, 2.54, 2.54, 2.54, 2.54, 2.54, 2.54, 2.54, 2.55, 2.55, 2.55, 2.55]}, "bader_charge_e": 0.06, "largest_move_of_a_film_atom_Å": 0.03, "change_of_the_cell's_moment_μB": 1.4, "it_and_its_neighbours_Å": "Co 0.00 0.00 -2.46; Cu 0.00 0.00 -0.03; Cu -1.27 -1.79 -3.74; Cu 0.00 0.00 -5.00; Cu 2.11 -0.60 -3.74; Cu 1.27 1.79 -3.74; Cu -2.11 0.60 -3.74; Cu -0.85 2.39 -2.48; Cu 0.85 -2.40 -2.48; Cu 2.12 -0.60 -1.18; Cu -2.12 0.60 -1.18; Cu -1.27 -1.80 -1.18; Cu 1.27 1.80 -1.18"}}, {"site_under_the_outermost_atoms_Å": 3.7, "the_guest_lies": "in the site", "formation_energy_eV": {"rev-vdW-DF2": 0.6, "RPBE": 0.6, "BEEF-vdW": 0.6, "r²SCAN+rVV10": 0.54, "range": "0.06 eV, 10% of their mean size", "signs": "agree"}, "in_rev-vdW-DF2": {"move_off_the_site_Å": 0.02, "height_over_the_clean_face's_outermost_atoms_Å": -3.76, "nearest_neighbours_Å": {"Cu": [2.52, 2.52, 2.52, 2.53, 2.53, 2.53, 2.53, 2.53, 2.53, 2.53, 2.53, 2.55]}, "bader_charge_e": 0.03, "largest_move_of_a_film_atom_Å": 0.05, "change_of_the_cell's_moment_μB": 0.9, "it_and_its_neighbours_Å": "Co 0.00 0.00 -3.76; Cu 0.00 0.00 -6.29; Cu 2.11 -0.60 -5.01; Cu -1.26 -1.79 -5.02; Cu -2.11 0.60 -5.01; Cu 1.26 1.79 -5.02; Cu 1.27 1.79 -2.50; Cu -1.27 -1.79 -2.50; Cu -2.11 0.60 -2.50; Cu 2.11 -0.60 -2.50; Cu -0.84 2.39 -3.75; Cu 0.84 -2.39 -3.75; Cu 0.00 0.00 -1.21"}}], "run_times": ["rev-vdW-DF2 single points on a crystal at several volumes in VASP, 2 runs (1 to 2 atoms): 406 to 432 s each on 16 vCPUs (AMD EPYC).", "RPBE single points on a crystal at several volumes in VASP, 2 runs (1 to 2 atoms): 24 to 76 s each on 16 vCPUs (AMD EPYC).", "BEEF-vdW single points on a crystal at several volumes in VASP, 2 runs (1 to 2 atoms): 333 to 399 s each on 16 vCPUs (AMD EPYC).", "r²SCAN+rVV10 single points on a crystal at several volumes in VASP, 2 runs (1 to 2 atoms): 81 to 214 s each on 16 vCPUs (AMD EPYC).", "a search with the learned potential PET-MAD, 5 runs (54 atoms): 46 to 54 s each on 16 vCPUs (AMD EPYC).", "rev-vdW-DF2 relaxation of a slab in VASP, with the learned potential PET-MAD choosing the steps, 6 runs (54 atoms): 456 to 2,426 s each on 16 vCPUs (AMD EPYC, Intel Xeon).", "rev-vdW-DF2 single point on a slab in VASP, with Bader's charges by critic2, 5 runs (54 atoms): 1,208 to 15,422 s each on 16 vCPUs (AMD EPYC).", "RPBE, BEEF-vdW and r²SCAN+rVV10 single points on a slab in VASP, 3 runs (54 atoms): 4,785 to 20,080 s each on 16 vCPUs (AMD EPYC).", "rev-vdW-DF2 test for spin in VASP (54 atoms): 1,312 s on 16 vCPUs (AMD EPYC).", "a run of VASP, with no result as it ran out of memory, 2 runs: 20,494 to 32,840 s each on 16 vCPUs (AMD EPYC, Intel Xeon).", "a run of VASP, with no result as it stopped with an error: 47,449 s on 32 vCPUs (AMD EPYC).", "RPBE, BEEF-vdW and r²SCAN+rVV10 single points on a slab in VASP, 2 runs (54 atoms): 6,077 to 46,056 s each on 32 vCPUs (AMD EPYC).", "rev-vdW-DF2 single point on a slab in VASP, as a second start for a guest's moment, 2 runs (54 atoms): 3,867 to 4,305 s each on 32 vCPUs (AMD EPYC, Intel Xeon).", "RPBE single point on a slab in VASP, as a second start for a guest's moment, 2 runs (54 atoms): 3,272 to 4,243 s each on 32 vCPUs (AMD EPYC, Intel Xeon).", "BEEF-vdW single point on a slab in VASP, as a second start for a guest's moment, 2 runs (54 atoms): 2,899 to 4,002 s each on 32 vCPUs (AMD EPYC).", "r²SCAN+rVV10 single point on a slab in VASP, as a second start for a guest's moment, 2 runs (54 atoms): 5,016 to 13,786 s each on 32 vCPUs (AMD EPYC, Intel Xeon)."]}